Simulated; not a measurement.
{"series": "Ions by the loss of X from ZnBrX, in the gas", "what_changes": "the ligand X", "about": "These values are gathered from the members' own records, and the series may have further members that aren't given here. A pair of members is compared in the methods that have both. The methods disagree on it if two put it in opposite orders, each by more than any stated margin, and it's otherwise too close to tell if one is within that margin. Signs are counted likewise. A percentage is null where the mean size is within the margin. Agreement between methods doesn't show that they're right.", "quantities": [{"quantity": "the threshold at 0 K of dissociative attachment, with the electron on what is lost, in eV", "methods_and_checks": ["A threshold is the least energy that an electron has to bring for the parts at rest, with no barrier or resonance calculated, and a negative one means that the step gives out energy. Single points in PySCF, in a triple-zeta basis with diffuse functions (quadruple zeta for CCSD(T)), on ωB97X-D3(BJ) structures, with a shared spin–orbit shift and, unless the value is vertical, zero-point energy. A member may never have been made. Each ion has the lowest form that any start reached. Other isomers weren't searched for, and may lie lower. Thresholds of attachment aren't checked against measurements."], "members": [{"member": "e⁻ + ZnHBr → ZnBr + H⁻ (X = H)", "ωB97M-V": 2.6, "PBE0-D3(BJ)": 2.6, "r²SCAN-D4": 2.6, "B2GP-PLYP-D3(BJ)": 2.71, "CCSD(T)": 2.65}, {"member": "e⁻ + ZnMeBr → ZnBr + CH3⁻ (X = Me)", "ωB97M-V": 3.11, "PBE0-D3(BJ)": 3.11, "r²SCAN-D4": 3.07, "B2GP-PLYP-D3(BJ)": 3.11, "CCSD(T)": 3.19}, {"member": "e⁻ + ZnEtBr → ZnBr + C2H5⁻ (X = Et)", "ωB97M-V": 3.14, "PBE0-D3(BJ)": 3.15, "r²SCAN-D4": 3.11, "B2GP-PLYP-D3(BJ)": 3.17, "CCSD(T)": 3.26}, {"member": "e⁻ + ZnFBr → ZnBr + F⁻ (X = F)", "ωB97M-V": 1.79, "PBE0-D3(BJ)": 1.73, "r²SCAN-D4": 1.8, "B2GP-PLYP-D3(BJ)": 1.73, "CCSD(T)": 1.91}, {"member": "e⁻ + ZnClBr → ZnBr + Cl⁻ (X = Cl)", "ωB97M-V": 0.79, "PBE0-D3(BJ)": 0.76, "r²SCAN-D4": 0.76, "B2GP-PLYP-D3(BJ)": 0.77, "CCSD(T)": 0.91}, {"member": "e⁻ + ZnBr2 → ZnBr + Br⁻ (X = Br)", "ωB97M-V": 0.54, "PBE0-D3(BJ)": 0.52, "r²SCAN-D4": 0.5, "B2GP-PLYP-D3(BJ)": 0.54, "CCSD(T)": 0.64}, {"member": "e⁻ + ZnBrI → ZnBr + I⁻ (X = I)", "ωB97M-V": 0.24, "PBE0-D3(BJ)": 0.24, "r²SCAN-D4": 0.2, "B2GP-PLYP-D3(BJ)": 0.28, "CCSD(T)": 0.33}], "agreement": {"margin": 0.05, "all methods": {"on_each_member's_sign": {"agree": 7, "disagree": 0}, "on_each_pair's_order": {"agree": 20, "disagree": 0, "too_close_to_tell": 1}}, "PBE0-D3(BJ) against ωB97M-V": {"on_each_member's_sign": {"agree": 7, "disagree": 0}, "on_each_pair's_order": {"agree": 20, "disagree": 0, "too_close_to_tell": 1}, "mean_difference": -0.0143, "mean_absolute_difference_as_percent_of_the_mean_size": 1.0, "mean_absolute_difference_in_changes_between_members_as_percent_of_their_mean_size": 1.9}, "r²SCAN-D4 against ωB97M-V": {"on_each_member's_sign": {"agree": 7, "disagree": 0}, "on_each_pair's_order": {"agree": 20, "disagree": 0, "too_close_to_tell": 1}, "mean_difference": -0.0243, "mean_absolute_difference_as_percent_of_the_mean_size": 1.6, "mean_absolute_difference_in_changes_between_members_as_percent_of_their_mean_size": 1.5}, "B2GP-PLYP-D3(BJ) against ωB97M-V": {"on_each_member's_sign": {"agree": 7, "disagree": 0}, "on_each_pair's_order": {"agree": 20, "disagree": 0, "too_close_to_tell": 1}, "mean_difference": 0.0143, "mean_absolute_difference_as_percent_of_the_mean_size": 2.1, "mean_absolute_difference_in_changes_between_members_as_percent_of_their_mean_size": 4.2}, "CCSD(T) against ωB97M-V": {"on_each_member's_sign": {"agree": 7, "disagree": 0}, "on_each_pair's_order": {"agree": 20, "disagree": 0, "too_close_to_tell": 1}, "mean_difference": 0.0971, "mean_absolute_difference_as_percent_of_the_mean_size": 5.6, "mean_absolute_difference_in_changes_between_members_as_percent_of_their_mean_size": 2.0}}}, {"quantity": "the threshold at 0 K of dissociative ionisation, in eV", "methods_and_checks": ["A threshold is the least energy that an electron has to bring for the parts at rest, with no barrier or resonance calculated, and a negative one means that the step gives out energy. Single points in PySCF, in a triple-zeta basis with diffuse functions (quadruple zeta for CCSD(T)), on ωB97X-D3(BJ) structures, with a shared spin–orbit shift and, unless the value is vertical, zero-point energy. A member may never have been made. Each ion has the lowest form that any start reached. Other isomers weren't searched for, and may lie lower. The check that follows covers only the members that are marked as within it. On 16 measured thresholds of dissociative ionisation (of halomethanes, three hydrides and three carbonyls), ωB97M-V is off by a mean of 0.25 eV (2.1%), which passes the limit of 3% that was set beforehand, as do its trends."], "members": [{"member": "e⁻ + ZnHBr → ZnBr⁺ + H + 2 e⁻ (X = H)", "ωB97M-V": 12.01, "PBE0-D3(BJ)": 11.91, "r²SCAN-D4": 12.16, "B2GP-PLYP-D3(BJ)": 11.89, "CCSD(T)": 12.01}, {"member": "e⁻ + ZnMeBr → ZnBr⁺ + CH3 + 2 e⁻ (X = Me)", "ωB97M-V": 11.81, "PBE0-D3(BJ)": 11.76, "r²SCAN-D4": 11.83, "B2GP-PLYP-D3(BJ)": 11.74, "CCSD(T)": 11.88}, {"member": "e⁻ + ZnEtBr → ZnBr⁺ + C2H5 + 2 e⁻ (X = Et)", "ωB97M-V": 11.54, "PBE0-D3(BJ)": 11.49, "r²SCAN-D4": 11.56, "B2GP-PLYP-D3(BJ)": 11.5, "CCSD(T)": 11.67}, {"member": "e⁻ + ZnFBr → ZnBr⁺ + F + 2 e⁻ (X = F)", "ωB97M-V": 13.77, "PBE0-D3(BJ)": 13.68, "r²SCAN-D4": 13.97, "B2GP-PLYP-D3(BJ)": 13.76, "CCSD(T)": 13.89}, {"member": "e⁻ + ZnClBr → ZnBr⁺ + Cl + 2 e⁻ (X = Cl)", "ωB97M-V": 13.02, "PBE0-D3(BJ)": 13.01, "r²SCAN-D4": 13.21, "B2GP-PLYP-D3(BJ)": 12.95, "CCSD(T)": 13.08}, {"member": "e⁻ + ZnBr2 → ZnBr⁺ + Br + 2 e⁻ (X = Br)", "ωB97M-V": 12.42, "PBE0-D3(BJ)": 12.51, "r²SCAN-D4": 12.71, "B2GP-PLYP-D3(BJ)": 12.44, "CCSD(T)": 12.54}, {"member": "e⁻ + ZnBrI → ZnBr⁺ + I + 2 e⁻ (X = I)", "ωB97M-V": 11.81, "PBE0-D3(BJ)": 11.93, "r²SCAN-D4": 12.09, "B2GP-PLYP-D3(BJ)": 11.86, "CCSD(T)": 11.9}], "agreement": {"margin": 0.05, "all methods": {"on_each_member's_sign": {"agree": 7, "disagree": 0}, "on_each_pair's_order": {"agree": 19, "disagree": 0, "too_close_to_tell": 2}}, "PBE0-D3(BJ) against ωB97M-V": {"on_each_member's_sign": {"agree": 7, "disagree": 0}, "on_each_pair's_order": {"agree": 19, "disagree": 0, "too_close_to_tell": 2}, "mean_difference": -0.0129, "mean_absolute_difference_as_percent_of_the_mean_size": 0.6, "mean_absolute_difference_in_changes_between_members_as_percent_of_their_mean_size": 10.9}, "r²SCAN-D4 against ωB97M-V": {"on_each_member's_sign": {"agree": 7, "disagree": 0}, "on_each_pair's_order": {"agree": 20, "disagree": 0, "too_close_to_tell": 1}, "mean_difference": 0.164, "mean_absolute_difference_as_percent_of_the_mean_size": 1.3, "mean_absolute_difference_in_changes_between_members_as_percent_of_their_mean_size": 14.2}, "B2GP-PLYP-D3(BJ) against ωB97M-V": {"on_each_member's_sign": {"agree": 7, "disagree": 0}, "on_each_pair's_order": {"agree": 19, "disagree": 0, "too_close_to_tell": 2}, "mean_difference": -0.0343, "mean_absolute_difference_as_percent_of_the_mean_size": 0.4, "mean_absolute_difference_in_changes_between_members_as_percent_of_their_mean_size": 7.7}, "CCSD(T) against ωB97M-V": {"on_each_member's_sign": {"agree": 7, "disagree": 0}, "on_each_pair's_order": {"agree": 20, "disagree": 0, "too_close_to_tell": 1}, "mean_difference": 0.0843, "mean_absolute_difference_as_percent_of_the_mean_size": 0.7, "mean_absolute_difference_in_changes_between_members_as_percent_of_their_mean_size": 5.8}}}, {"quantity": "the threshold at 0 K of dissociative attachment, with the electron on what remains, in eV", "methods_and_checks": ["A threshold is the least energy that an electron has to bring for the parts at rest, with no barrier or resonance calculated, and a negative one means that the step gives out energy. Single points in PySCF, in a triple-zeta basis with diffuse functions (quadruple zeta for CCSD(T)), on ωB97X-D3(BJ) structures, with a shared spin–orbit shift and, unless the value is vertical, zero-point energy. A member may never have been made. Each ion has the lowest form that any start reached. Other isomers weren't searched for, and may lie lower. Thresholds of attachment aren't checked against measurements."], "members": [{"member": "e⁻ + ZnHBr → ZnBr⁻ + H (X = H)", "ωB97M-V": 1.13, "PBE0-D3(BJ)": 1.04, "r²SCAN-D4": 1.15, "B2GP-PLYP-D3(BJ)": 1.04, "CCSD(T)": 1.13}, {"member": "e⁻ + ZnMeBr → ZnBr⁻ + CH3 (X = Me)", "ωB97M-V": 0.93, "PBE0-D3(BJ)": 0.9, "r²SCAN-D4": 0.82, "B2GP-PLYP-D3(BJ)": 0.88, "CCSD(T)": 1.0}, {"member": "e⁻ + ZnEtBr → ZnBr⁻ + C2H5 (X = Et)", "ωB97M-V": 0.66, "PBE0-D3(BJ)": 0.62, "r²SCAN-D4": 0.55, "B2GP-PLYP-D3(BJ)": 0.65, "CCSD(T)": 0.79}, {"member": "e⁻ + ZnFBr → ZnBr⁻ + F (X = F)", "ωB97M-V": 2.89, "PBE0-D3(BJ)": 2.81, "r²SCAN-D4": 2.96, "B2GP-PLYP-D3(BJ)": 2.9, "CCSD(T)": 3.02}, {"member": "e⁻ + ZnClBr → ZnBr⁻ + Cl (X = Cl)", "ωB97M-V": 2.14, "PBE0-D3(BJ)": 2.15, "r²SCAN-D4": 2.21, "B2GP-PLYP-D3(BJ)": 2.09, "CCSD(T)": 2.2}, {"member": "e⁻ + ZnBr2 → ZnBr⁻ + Br (X = Br)", "ωB97M-V": 1.54, "PBE0-D3(BJ)": 1.65, "r²SCAN-D4": 1.71, "B2GP-PLYP-D3(BJ)": 1.59, "CCSD(T)": 1.67}, {"member": "e⁻ + ZnBrI → ZnBr⁻ + I (X = I)", "ωB97M-V": 0.93, "PBE0-D3(BJ)": 1.07, "r²SCAN-D4": 1.08, "B2GP-PLYP-D3(BJ)": 1.01, "CCSD(T)": 1.03}], "agreement": {"margin": 0.05, "all methods": {"on_each_member's_sign": {"agree": 7, "disagree": 0}, "on_each_pair's_order": {"agree": 19, "disagree": 0, "too_close_to_tell": 2}}, "PBE0-D3(BJ) against ωB97M-V": {"on_each_member's_sign": {"agree": 7, "disagree": 0}, "on_each_pair's_order": {"agree": 19, "disagree": 0, "too_close_to_tell": 2}, "mean_difference": 0.00286, "mean_absolute_difference_as_percent_of_the_mean_size": 4.9, "mean_absolute_difference_in_changes_between_members_as_percent_of_their_mean_size": 11.5}, "r²SCAN-D4 against ωB97M-V": {"on_each_member's_sign": {"agree": 7, "disagree": 0}, "on_each_pair's_order": {"agree": 20, "disagree": 0, "too_close_to_tell": 1}, "mean_difference": 0.0371, "mean_absolute_difference_as_percent_of_the_mean_size": 6.8, "mean_absolute_difference_in_changes_between_members_as_percent_of_their_mean_size": 14.5}, "B2GP-PLYP-D3(BJ) against ωB97M-V": {"on_each_member's_sign": {"agree": 7, "disagree": 0}, "on_each_pair's_order": {"agree": 19, "disagree": 0, "too_close_to_tell": 2}, "mean_difference": -0.00857, "mean_absolute_difference_as_percent_of_the_mean_size": 3.3, "mean_absolute_difference_in_changes_between_members_as_percent_of_their_mean_size": 7.9}, "CCSD(T) against ωB97M-V": {"on_each_member's_sign": {"agree": 7, "disagree": 0}, "on_each_pair's_order": {"agree": 20, "disagree": 0, "too_close_to_tell": 1}, "mean_difference": 0.0886, "mean_absolute_difference_as_percent_of_the_mean_size": 6.1, "mean_absolute_difference_in_changes_between_members_as_percent_of_their_mean_size": 6.1}}}]}